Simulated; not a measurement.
{"formula": "Ti(SO4)2", "space_group": "C2/m", "property": "band gap", "method": {"name": "HSE06, without phonons or spin–orbit coupling, but for the values that name the coupling", "program": "dft", "known_error": "In our tests on 25 oxides of early transition metals to which it gave 2 to 4 eV, HSE06 missed the measured gap, mostly an edge of absorption, by 0.4 eV on average, and was usually too wide."}, "notes": ["Coordinates of k are in the reciprocal axes of the conventional cell."], "caution": "The crystal's structure or ground state is in some doubt; see the notes after the results.", "values": {"band_gap_eV": 3.92, "gap_type": "indirect", "valence_top_at": "Γ", "conduction_bottom_at": "zone-boundary point k = (0, 0, 0.5)", "least_direct_gap_eV": 3.96, "least_direct_gap_at": "zone-boundary point k = (0, 0, 0.5)", "band_gap_with_spin_orbit_eV": 3.92}, "structure": {"cell": {"a": 9.361, "b": 6.48, "c": 4.623, "beta": 98.99}, "sites": [["Ti", "2a", 0, 0, 0], ["S", "4i", 0.1976, 0, 0.6615], ["O", "4i", 0.1537, 0, 0.3361], ["O", "4i", 0.35, 0, 0.7385], ["O", "8j", 0.1205, 0.1786, 0.7847]], "relaxed_in": "r²SCAN+rVV10", "starting_structure": "a calculated one from the Alexandria database"}, "ground_state": {"method": "r²SCAN+rVV10", "program": "dft", "energy_above_hull_meV_per_atom": 106, "band_gap_eV": 2.53, "magnetic_order": "none"}, "notes_on_the_results": {"notes": ["Spin–orbit coupling doesn't change the gap in r²SCAN on this structure, and so is taken not to change HSE06's.", "The remaining notes are on the crystal's structure and ground state.", "The crystal's relaxation moved far from the starting structure.", "The crystal lies 106 meV per atom above another structure of this formula, one from our own calculations in space group P-3."]}, "run_times": {"this_property": ["HSE06 single point with band energies (11 atoms, 64 k-points, bands at 1 k-point): 8 s on 16 vCPUs (Intel Xeon).", "r²SCAN single point, 2 runs (11 atoms): 5 s (64 k-points) and 11 s (288 k-points) on 4 vCPUs (AMD EPYC).", "r²SCAN single point with band energies (11 atoms, 64 k-points, bands at 142 k-points): 7 s on 16 vCPUs (Intel Xeon).", "r²SCAN single point with band energies, 2 runs (11 atoms, 64 k-points): 6 s (bands at 21 k-points) and 7 s (bands at 34 k-points) on 4 vCPUs (AMD EPYC).", "r²SCAN+SOC single point with band energies (11 atoms, 64 k-points, with a search for the band edges over many further k-points): 6 s on 16 vCPUs (Intel Xeon).", "Together these used 7.5 vCPU-minutes.", "Of these, the runs added for a study of the band edges with spin–orbit coupling (methods run: r²SCAN, r²SCAN+SOC) used 5.4 vCPU-minutes.", "A calculation may also rest on runs that weren't added for it."]}}